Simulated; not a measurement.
{"material": "AgMg(110) on HfO₂(001) (baddeleyite structure)", "family": "metal films on oxides and halides", "design": {"metal": "AgMg(110)", "substrate": "HfO2(001)"}, "interface": "AgMg(110) on HfO₂(001) (baddeleyite structure)", "metal_structure": "caesium chloride", "model": "A clean film on a clean face, at 0 K. It is strained to a common cell with at least six of its atoms to a layer, and never to a smaller one or a multiple of that, even where the two lattices match, so it usually meets the face at many different sites. The work of adhesion is the work to part them, or twice the metal's surface energy if that is less. The contact angle follows from it by the Young–Dupré equation.", "method": "r²SCAN+rVV10 with PAW at 450 eV, in the DFT code. The learned potential PET-MAD searched for the face's reconstruction and the film's placing, and DFT relaxed the lowest that it found, with the ceramic's lower half held and the film's outer layers rigid. There is no dipole correction. Each material's crystal and surface energy, and an insulator's band edges, were calculated once beforehand, and aren't among this design's timed runs.", "check_against_measurements": {"summary": "The work of adhesion was compared with published wetting, mostly read at second hand (Harding 1970, Ogino 1973, Li 1992, Gladkikh 2015, and others). Nearly all is of liquid drops, whose works were divided by 0.78, the median ratio of the liquids' measured tensions to the calculated surface energies. On 46 pairs, changes were 0.73 J/m² off, against 0.84 for predicting none, but changes of substrate alone were no better than predicting none, and Fe, Co and Ni on silica came out about 1 J/m² too low. So the least change is supported only for a change of metal. A single contact angle, fitted to all pairs, does better, at 0.60. Pairs that reacted in the laboratory were left out, though some are allowed here, such as Ti on MgO. The angle was not scored, and the height and the barrier are unchecked. Three pairs that were found later, on Y₂O₃ and BaTiO₃, were missed by 0.4 to 0.6 J/m², and leave those figures nearly as they are. Only 16 of the listed crystals were compared, so the rest are unchecked, as are films of Sb, Bi and compounds.", "properties": {"work of adhesion": {"bar": "missed, with an error in a change of 0.73 J/m² where at most 0.45 was allowed, and 73% of signs right where 80% were needed", "least_change_taken_as_resolved": "0.8 J/m²"}}, "failed": {"a work of adhesion's change between two substrates": "an error in a change of 0.68 J/m², against a bar of 0.45 and 0.60 for predicting no change"}}, "warnings": ["The film is perfectly ordered, and none of its elements is let gather at a face. Its contact angle is only formal."], "caution": "Some of these results are doubtful; see the notes after them.", "work_of_adhesion_J_per_m2": 1.37, "work_to_part_J_per_m2": 1.37, "work_to_part_before_sides_relax_J_per_m2": 2.03, "work_to_part_by_PET_MAD_J_per_m2": 1.16, "given_back_as_sides_relax_J_per_m2": {"film": 0.28, "ceramic": 0.38}, "contact_angle_degrees": 75, "metal_surface_energy_J_per_m2": 1.09, "ceramic_surface_energy_mean_of_both_faces_J_per_m2": 2.01, "first_layer_above_highest_ceramic_atom_angstrom": 1.7, "first_layer_to_nearest_ceramic_atom": {"Ag–O": {"least_angstrom": 2.92, "mean_angstrom": 3.09, "film_atoms": 7, "film_atoms_near_the_least": 6, "near_means_within_angstrom": 0.35}, "Ag–Hf": {"least_angstrom": 3.02, "mean_angstrom": 3.31, "film_atoms": 7, "film_atoms_near_the_least": 5, "near_means_within_angstrom": 0.35}, "Mg–O": {"least_angstrom": 1.94, "mean_angstrom": 2.03, "film_atoms": 7, "film_atoms_near_the_least": 7, "near_means_within_angstrom": 0.35}, "Mg–Hf": {"least_angstrom": 3.11, "mean_angstrom": 3.22, "film_atoms": 7, "film_atoms_near_the_least": 7, "near_means_within_angstrom": 0.35}}, "in_the_top_angstrom_of_a_cell_of_the_bare_face": "2 O and 1 Hf", "area_angstrom2": 105.6, "film_principal_strains": [0.0603, -0.0693], "angle_as_laid_between_film_shortest_in_plane_bond_and_face_shortest_repeat_degrees": 14.3, "k_mesh": [3, 3, 1], "electron_barrier_with_HSE06_edges_eV": 1.27, "ceramic_HSE06_gap_on_its_mesh_eV": 5.71, "barrier_range_over_the_middle_atoms_eV": 0.62, "barrier_definition": "The bulk's HSE06 conduction edge, lined up on the electrostatic potential at the slab's middle atoms, less the slab's r²SCAN+rVV10 Fermi level. The range is the span of those atoms' line-ups. That span is between single sites of a thin, relaxed slab, and isn't the mean's error. In 173 test designs the innermost atoms alone moved the mean by at most about 0.25 eV.", "bulk_HSE06_and_r2SCAN_edges_seconds_on_16_CPUs": 60, "crystals": ["HfO₂ is indexed in P21/c, with a = 5.092 Å, b = 5.184 Å, c = 5.259 Å, β = 99.3°, as DFT relaxed it.", "AgMg is indexed in Pm-3m, with a = 3.288 Å, as DFT relaxed it. It started from the Crystallography Open Database's entry 1509456, which PET-MAD relaxed first."], "structure_relaxed_by_PET_MAD": {"cell_angstrom": [[10.185, 0.0, 0.0], [0.0, 10.368, 0.0], [0.0, 0.0, 30.012]], "elements": ["O", "O", "O", "O", "O", "O", "O", "O", "Hf", "Hf", "Hf", "Hf", "Hf", "Hf", "Hf", "Hf", "O", "O", "O", "O", "O", "O", "O", "O", "O", "O", "O", "O", "O", "O", "O", "O", "Hf", "Hf", "Hf", "Hf", "Hf", "Hf", "Hf", "Hf", "O", "O", "O", "O", "O", "O", "O", "O", "O", "O", "O", "O", "O", "O", "O", "O", "Hf", "Hf", "Hf", "Hf", "Hf", "Hf", "Hf", "Hf", "O", "O", "O", "O", "O", "O", "O", "O", "O", "O", "O", "O", "O", "O", "O", "O", "Hf", "Hf", "Hf", "Hf", "Hf", "Hf", "Hf", "Hf", "O", "O", "O", "O", "O", "O", "O", "O", "Mg", "Mg", "Mg", "Mg", "Mg", "Mg", "Mg", "Ag", "Ag", "Ag", "Ag", "Ag", "Ag", "Ag", "Mg", "Mg", "Mg", "Mg", "Mg", "Mg", "Mg", "Ag", "Ag", "Ag", "Ag", "Ag", "Ag", "Ag", "Mg", "Mg", "Mg", "Mg", "Mg", "Mg", "Mg", "Ag", "Ag", "Ag", "Ag", "Ag", "Ag", "Ag", "Mg", "Mg", "Mg", "Mg", "Mg", "Mg", "Mg", "Ag", "Ag", "Ag", "Ag", "Ag", "Ag", "Ag"], "positions_angstrom": [[1.488, 1.514, 5.5], [1.488, 6.698, 5.5], [6.58, 1.514, 5.5], [6.58, 6.698, 5.5], [3.794, 4.166, 5.854], [3.794, 9.35, 5.854], [8.887, 4.166, 5.854], [8.887, 9.35, 5.854], [0.268, 0.239, 6.414], [0.268, 5.422, 6.414], [5.36, 0.239, 6.414], [5.36, 5.422, 6.414], [2.623, 2.762, 6.657], [2.623, 7.946, 6.657], [7.715, 2.762, 6.657], [7.715, 7.946, 6.657], [4.128, 1.546, 7.155], [4.128, 6.73, 7.155], [9.22, 1.546, 7.155], [9.22, 6.73, 7.155], [1.038, 3.871, 7.583], [1.038, 9.055, 7.583], [6.131, 3.871, 7.583], [6.131, 9.055, 7.583], [1.408, 1.202, 8.057], [1.408, 6.386, 8.057], [6.501, 1.202, 8.057], [6.501, 6.386, 8.057], [3.356, 3.508, 8.587], [3.356, 8.692, 8.587], [8.449, 3.508, 8.587], [8.449, 8.692, 8.587], [5.029, 2.372, 8.974], [5.029, 7.555, 8.974], [10.122, 2.372, 8.974], [10.122, 7.555, 8.974], [2.172, 4.947, 9.362], [2.172, 10.131, 9.362], [7.265, 4.947, 9.362], [7.265, 10.131, 9.362], [3.828, 0.927, 9.732], [3.828, 6.111, 9.732], [8.92, 0.927, 9.732], [8.92, 6.111, 9.732], [0.587, 3.844, 10.377], [0.587, 9.028, 10.377], [5.68, 3.844, 10.377], [5.68, 9.028, 10.377], [1.068, 1.326, 10.695], [1.08, 6.508, 10.705], [6.153, 1.329, 10.711], [6.148, 6.502, 10.731], [2.917, 4.262, 11.262], [2.938, 9.438, 11.266], [8.013, 4.268, 11.268], [8.018, 9.433, 11.27], [4.59, 0.223, 11.598], [4.578, 5.384, 11.606], [9.684, 0.215, 11.579], [9.691, 5.39, 11.58], [1.702, 2.825, 11.999], [1.762, 7.989, 12.01], [6.791, 2.841, 12.007], [6.797, 8.004, 12.005], [3.413, 1.695, 12.382], [3.484, 6.883, 12.428], [8.514, 1.715, 12.338], [8.503, 6.856, 12.368], [0.178, 3.94, 12.956], [0.236, 9.135, 12.94], [5.261, 3.927, 12.95], [5.311, 9.128, 12.98], [0.696, 1.315, 13.399], [0.686, 6.451, 13.404], [5.781, 1.316, 13.442], [5.825, 6.475, 13.559], [2.525, 3.6, 13.9], [2.564, 8.729, 13.931], [7.614, 3.6, 13.956], [7.631, 8.742, 13.916], [4.169, 2.487, 14.189], [4.197, 7.592, 14.321], [9.218, 2.406, 14.186], [9.294, 7.628, 14.125], [1.317, 4.946, 14.69], [1.507, 10.25, 14.601], [6.604, 5.074, 14.827], [6.451, 10.15, 14.642], [3.212, 0.9, 15.059], [3.035, 6.11, 15.087], [8.295, 0.792, 14.972], [8.34, 6.208, 15.189], [5.042, 3.8, 15.569], [4.958, 9.092, 15.542], [0.029, 3.572, 15.489], [0.138, 8.79, 15.496], [14.038, 5.256, 16.69], [9.868, 3.363, 17.398], [15.43, 13.057, 17.265], [11.453, 8.26, 17.084], [8.614, 6.616, 17.199], [9.148, 10.117, 16.443], [14.076, 10.268, 16.823], [15.995, 6.886, 17.465], [11.292, 5.706, 17.719], [17.386, 4.412, 17.833], [11.357, 11.008, 17.673], [6.929, 9.405, 17.76], [12.668, 3.132, 17.751], [7.684, 12.019, 17.593], [16.364, 5.765, 19.962], [12.022, 4.389, 20.021], [7.584, 2.785, 20.011], [15.23, 8.643, 19.808], [10.652, 7.332, 19.909], [13.186, 11.736, 19.844], [9.149, 10.211, 19.636], [13.624, 6.483, 19.288], [9.18, 5.051, 19.797], [14.809, 3.603, 19.809], [12.583, 9.163, 19.435], [7.864, 7.826, 19.812], [10.434, 12.562, 19.875], [15.818, 11.247, 19.446], [14.207, 5.051, 22.187], [9.842, 3.57, 22.187], [15.662, 12.456, 22.187], [12.752, 8.013, 22.187], [8.387, 6.532, 22.187], [11.297, 10.975, 22.187], [17.117, 9.494, 22.187], [15.662, 7.272, 22.187], [11.297, 5.791, 22.187], [17.117, 4.31, 22.187], [14.207, 10.234, 22.187], [9.842, 8.753, 22.187], [12.752, 2.829, 22.187], [8.387, 11.716, 22.187], [16.389, 5.791, 24.512], [12.025, 4.31, 24.512], [7.66, 2.829, 24.512], [14.934, 8.753, 24.512], [10.57, 7.272, 24.512], [13.48, 11.716, 24.512], [9.115, 10.234, 24.512], [13.48, 6.532, 24.512], [9.115, 5.051, 24.512], [14.934, 3.57, 24.512], [12.025, 9.494, 24.512], [7.66, 8.013, 24.512], [10.57, 12.456, 24.512], [16.389, 10.975, 24.512]]}, "structure_relaxed_by_DFT": {"cell_angstrom": [[10.185, 0.0, 0.0], [0.0, 10.368, 0.0], [0.0, 0.0, 30.012]], "elements": ["O", "O", "O", "O", "O", "O", "O", "O", "Hf", "Hf", "Hf", "Hf", "Hf", "Hf", "Hf", "Hf", "O", "O", "O", "O", "O", "O", "O", "O", "O", "O", "O", "O", "O", "O", "O", "O", "Hf", "Hf", "Hf", "Hf", "Hf", "Hf", "Hf", "Hf", "O", "O", "O", "O", "O", "O", "O", "O", "O", "O", "O", "O", "O", "O", "O", "O", "Hf", "Hf", "Hf", "Hf", "Hf", "Hf", "Hf", "Hf", "O", "O", "O", "O", "O", "O", "O", "O", "O", "O", "O", "O", "O", "O", "O", "O", "Hf", "Hf", "Hf", "Hf", "Hf", "Hf", "Hf", "Hf", "O", "O", "O", "O", "O", "O", "O", "O", "Mg", "Mg", "Mg", "Mg", "Mg", "Mg", "Mg", "Ag", "Ag", "Ag", "Ag", "Ag", "Ag", "Ag", "Mg", "Mg", "Mg", "Mg", "Mg", "Mg", "Mg", "Ag", "Ag", "Ag", "Ag", "Ag", "Ag", "Ag", "Mg", "Mg", "Mg", "Mg", "Mg", "Mg", "Mg", "Ag", "Ag", "Ag", "Ag", "Ag", "Ag", "Ag", "Mg", "Mg", "Mg", "Mg", "Mg", "Mg", "Mg", "Ag", "Ag", "Ag", "Ag", "Ag", "Ag", "Ag"], "positions_angstrom": [[1.488, 1.514, 5.5], [1.488, 6.698, 5.5], [6.58, 1.514, 5.5], [6.58, 6.698, 5.5], [3.794, 4.166, 5.854], [3.794, 9.35, 5.854], [8.887, 4.166, 5.854], [8.887, 9.35, 5.854], [0.268, 0.239, 6.414], [0.268, 5.422, 6.414], [5.36, 0.239, 6.414], [5.36, 5.422, 6.414], [2.623, 2.762, 6.657], [2.623, 7.946, 6.657], [7.715, 2.762, 6.657], [7.715, 7.946, 6.657], [4.128, 1.546, 7.155], [4.128, 6.73, 7.155], [9.22, 1.546, 7.155], [9.22, 6.73, 7.155], [1.038, 3.871, 7.583], [1.038, 9.055, 7.583], [6.131, 3.871, 7.583], [6.131, 9.055, 7.583], [1.408, 1.202, 8.057], [1.408, 6.386, 8.057], [6.501, 1.202, 8.057], [6.501, 6.386, 8.057], [3.356, 3.508, 8.587], [3.356, 8.692, 8.587], [8.449, 3.508, 8.587], [8.449, 8.692, 8.587], [5.029, 2.372, 8.974], [5.029, 7.555, 8.974], [10.122, 2.372, 8.974], [10.122, 7.555, 8.974], [2.172, 4.947, 9.362], [2.172, 10.131, 9.362], [7.265, 4.947, 9.362], [7.265, 10.131, 9.362], [3.828, 0.927, 9.732], [3.828, 6.111, 9.732], [8.92, 0.927, 9.732], [8.92, 6.111, 9.732], [0.587, 3.844, 10.377], [0.587, 9.028, 10.377], [5.68, 3.844, 10.377], [5.68, 9.028, 10.377], [1.066, 1.333, 10.653], [1.068, 6.51, 10.67], [6.153, 1.333, 10.661], [6.145, 6.508, 10.679], [2.91, 4.293, 11.254], [2.915, 9.468, 11.275], [8.004, 4.28, 11.248], [8.009, 9.454, 11.256], [4.594, 0.243, 11.622], [4.596, 5.395, 11.627], [9.684, 0.238, 11.598], [9.697, 5.387, 11.601], [1.727, 2.822, 12.014], [1.752, 7.983, 12.022], [6.796, 2.833, 12.013], [6.794, 8.008, 12.011], [3.452, 1.751, 12.307], [3.469, 6.893, 12.357], [8.515, 1.741, 12.289], [8.495, 6.859, 12.318], [0.187, 3.935, 12.926], [0.202, 9.133, 12.92], [5.272, 3.94, 12.953], [5.28, 9.128, 12.952], [0.658, 1.302, 13.307], [0.664, 6.438, 13.36], [5.766, 1.292, 13.344], [5.8, 6.465, 13.434], [2.52, 3.535, 13.914], [2.489, 8.626, 13.938], [7.61, 3.571, 13.913], [7.591, 8.704, 13.891], [4.188, 2.438, 14.237], [4.178, 7.568, 14.289], [9.22, 2.396, 14.196], [9.248, 7.59, 14.128], [1.347, 4.943, 14.671], [1.417, 10.202, 14.531], [6.552, 5.043, 14.741], [6.408, 10.15, 14.633], [3.121, 0.802, 14.819], [3.097, 6.05, 15.043], [8.251, 0.765, 14.867], [8.279, 6.177, 15.144], [5.061, 3.819, 15.552], [4.903, 9.033, 15.512], [-0.015, 3.636, 15.439], [0.067, 8.746, 15.488], [14.121, 5.202, 16.683], [9.959, 3.372, 17.352], [15.551, 12.823, 17.145], [11.446, 8.278, 17.074], [8.644, 6.555, 17.147], [9.092, 10.102, 16.365], [14.022, 10.372, 16.61], [16.025, 6.956, 17.337], [11.376, 5.681, 17.6], [17.331, 4.395, 17.734], [11.347, 11.037, 17.509], [6.847, 9.489, 17.651], [12.763, 3.053, 17.619], [7.878, 12.039, 17.645], [16.307, 5.832, 19.825], [12.086, 4.368, 19.879], [7.669, 2.876, 19.937], [15.075, 8.723, 19.66], [10.599, 7.314, 19.789], [13.411, 11.714, 19.68], [9.186, 10.204, 19.564], [13.521, 6.586, 19.327], [9.191, 5.072, 19.667], [14.913, 3.595, 19.661], [12.306, 9.323, 19.562], [7.804, 7.876, 19.686], [10.542, 12.523, 19.794], [16.188, 11.15, 19.716], [14.216, 5.069, 22.045], [9.852, 3.588, 22.045], [15.671, 12.475, 22.045], [12.761, 8.031, 22.045], [8.397, 6.55, 22.045], [11.306, 10.994, 22.045], [17.126, 9.512, 22.045], [15.671, 7.291, 22.046], [11.306, 5.81, 22.046], [17.126, 4.329, 22.046], [14.216, 10.253, 22.046], [9.852, 8.772, 22.046], [12.762, 2.848, 22.046], [8.397, 11.734, 22.046], [16.399, 5.81, 24.37], [12.034, 4.329, 24.37], [7.669, 2.848, 24.37], [14.944, 8.772, 24.37], [10.579, 7.291, 24.37], [13.489, 11.734, 24.37], [9.124, 10.253, 24.37], [13.489, 6.55, 24.37], [9.124, 5.069, 24.37], [14.944, 3.588, 24.37], [12.034, 9.512, 24.37], [7.669, 8.031, 24.37], [10.579, 12.475, 24.37], [16.399, 10.994, 24.37]]}, "notes_on_the_results": {"warnings": ["The first layer's atoms have moved sideways against one another by 1.4 Å in rms, so that layer has turned or rearranged under the rest of the film, and the results are for that structure. In PET-MAD this placing takes 1.16 J/m² to part, against a median of 0.99 for all 16.", "Relaxed from where they part, the two sides would give 1.48 J/m². The work to part is less, since a side lies lower when it's relaxed as it was first made."]}, "run_times": ["search of a film's placings with PET-MAD (152 atoms): 336 s on 16 vCPUs (AMD EPYC).", "r²SCAN+rVV10 relaxation of a slab, 5 runs (56 to 152 atoms): 34 to 1,649 s each on 16 vCPUs (AMD EPYC).", "r²SCAN+rVV10 levels of a slab (152 atoms): 207 s on 16 vCPUs (AMD EPYC)."]}